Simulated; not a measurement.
{"formula": "In12Sn3Sb", "space_group": "P4/mmm", "property": "optical response and colour of a metal", "method": {"name": "r²SCAN", "program": "dft", "known_error": "In our tests on 21 metals, its reflectance near 633 nm missed the measured one by 4 percentage points in the median, but by 19 to 28 in copper, TiN and AuAl₂, and in an earlier test by 38 in VN."}, "notes": ["The spectrum is that of independent particles, without local fields or spin–orbit coupling. The free electrons' damping isn't calculated, but taken as 0.1 eV. The transitions between bands are smeared by 0.1 eV, and their lifetimes, which would smooth peaks and dips, are left out.", "A reflectance is a flat surface's at normal incidence, and the colour is that of its mirror reflection in daylight. They and ε are means over polarisations. The film is free-standing and has that mean ε, and the sunlight is AM1.5G. The sphere is far smaller than the wavelength, and a value for a range is a mean over photon energy.", "The lowest plasmon is taken as the first energy at which ε₁ rises through zero with an ε₂ under 2, or under 5 if that zero is sharp. The strongest peak of energy loss can lie far higher. Over 8 eV ε₁ often grazes zero, so the plasmon can be many eV wide, and another zero could have counted. Its energy hasn't been tested against measurement.", "The remaining notes are on the crystal's structure and ground state.", "r²SCAN puts grey tin, the reference for Sn, about 0.1 eV per atom too far below white tin, the metal (against the real difference in Mehl et al., arXiv:2010.07168). So a metal's formation energy can be about 0.1 eV too high for each Sn atom, as our fit to measured intermetallics also finds, with a wide scatter. That changes its energy above the hull only where elemental Sn is a competing phase."], "caution": "The crystal's structure or ground state is in some doubt; see the notes after the results.", "values": {"unscreened_plasma_energy_of_free_electrons_eV": 7.82, "least_unscreened_plasma_energy_over_polarisations_eV": 6.22, "polarisation_of_plasmon_and_onset": "across c", "lowest_plasmon_eV": 11.7, "interband_onset_eV": null, "reflectance_percent": {"450 nm": 85, "550 nm": 85, "633 nm": 84, "650 nm": 84}, "permittivity_at_633_nm": {"ε1": -37, "ε2": 25}, "interband_ε2": {"0.5 eV": 152, "0.75 eV": 81, "1 eV": 59, "1.25 eV": 44, "1.5 eV": 34, "2 eV": 23, "3 eV": 6.9, "5 eV": 1.5}, "plasmonic_quality_−ε1/ε2_at_633_nm": 1.5, "colour_CIELAB": {"L*": 94, "a*": 0, "b*": 0, "C*": 0}, "sunlight_absorbed_by_an_opaque_piece_percent": 14, "daylight_through_a_10_nm_film_percent": 13, "width_of_hyperbolic_range_eV": 0.0, "absorption_of_a_small_sphere_in_water_um2_per_um3": {"400 to 700 nm": 5.1, "700 to 1350 nm": 1.5}, "mean_interband_ε2_from_800_to_2500_nm": 67}, "structure": {"cell": {"a": 4.437, "c": 21.874}, "sites": [["In", "1a", 0, 0, 0], ["In", "1b", 0, 0, 0.5], ["In", "2g", 0, 0, 0.2382], ["In", "4i", 0, 0.5, 0.1227], ["In", "4i", 0, 0.5, 0.3723], ["Sn", "1c", 0.5, 0.5, 0], ["Sn", "2h", 0.5, 0.5, 0.2567], ["Sb", "1d", 0.5, 0.5, 0.5]], "relaxed_in": "r²SCAN", "starting_structure": "a calculated one from the Alexandria database"}, "ground_state": {"method": "r²SCAN", "program": "dft", "energy_above_hull_meV_per_atom": 101, "magnetic_order": "none"}, "notes_on_the_results": {"notes": ["The free electrons' plasma energy is 7.82 eV (8.5 across c and 6.2 along c). The plasmon is given for light polarised across c, where the crystal conducts best. With the transitions between bands, the lowest plasmon lies at 11.70 eV, where that polarisation's ε₁ rises through zero and ε₂, with the free electrons' part, is 0.15.", "For light polarised across c, the ε₂ of the transitions between bands is already over 1 at 0.3 eV, the lowest energy that is looked at, so no onset is given. A clear window, in which it stays under 1 just above the plasmon, is looked for only where the plasmon lies under 5 eV.", "At 633 nm, depending on the polarisation, it reflects 86% across c and 80% along c, a contrast of 6 points.", "The absorption of a small sphere of it in water has no strong, clear peak between 0.5 and 5 eV, but rises to 74 μm² per μm³ by 5 eV. The sphere's plasmon needs ε₁ near −3.5 and a small ε₂.", "The remaining notes are on the crystal's structure and ground state.", "The crystal's relaxation moved far from the starting structure."]}, "run_times": {"this_property": ["r²SCAN single point with independent-particle optics (16 atoms, 144 k-points, 36-point k-mesh for the optics, 231 bands, k·p interpolation between the k-points): 6.5 min on 4 vCPUs (Intel Xeon)."]}}